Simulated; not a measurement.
{"formula": "SrO2", "space_group": "I4/mmm", "property": "orbital make-up of the electronic states", "method": {"name": "r²SCAN, with Löwdin's projections of the states", "program": "our DFT code", "known_error": "In our tests on 61 crystals, our DFT code and VASP agreed within 0.05 eV on a centre and 1 point on a share nine times in ten, but another choice of orbitals often changes a share by 10 to 60% of itself, and typically moves a centre by 0.1 eV, or by 0.3 for an early metal's d and 0.7 for a metal's p."}, "notes": ["Our DFT code projects the states on free atoms' orbitals, made orthogonal by Löwdin's method, and our own script averages over energy, so counts and shares are approximate.", "A shell's centre is the mean energy of the middle 80% of its filled states, over all its element's atoms, and its marks are the means around their 10% and 90% points. Its count includes its share of the bonds, so a formally empty shell has one too.", "What a shell has below the lowest energy that is counted, as in the 2s bands of N, O and F, is left out, so its count can be short.", "Energies are from the valence-band top, and states are counted down to −12 eV. A shell may have gaps between its marks, so its centre is a mean and needn't be a level. Weight in a distant band can pull a mark far out, and the centre too.", "The shares of the highest filled and the lowest empty state are means over any states that are degenerate with them. Those within 0.3 eV can differ, since a flatter band nearby can outweigh that state.", "The rest of the states lies in shells that aren't named, such as most elements' outer s, or in no orbital, as between the atoms. Most metals' empty p shells aren't projected on, so their neighbours' counts and shares take in part of that weight.", "The empty d shell of Sr is projected on for the shares, and not for the counts.", "The d shell of Sr is wide enough to take in part of the neighbours' states, so its weight in the filled states can be too high.", "The remaining notes are on the crystal's structure and ground state.", "A real form can lie above another if it is made at high pressure or temperature. DFT can also misrank two forms, as r²SCAN puts rutile above anatase, and hcp Co above bcc.", "The gap in r²SCAN is typically 20 to 30% too narrow, by our tests."], "structure": {"cell": {"a": 3.538, "c": 6.674}, "sites": [["Sr", "2a", 0, 0, 0], ["O", "4e", 0, 0, 0.3885]], "relaxed_in": "r²SCAN", "starting_structure": "a measured one from the Crystallography Open Database"}, "values": {"filled_shells": {"O 2p": {"electrons_per_atom": 4.7, "centre_eV": -3.16, "lower_mark_eV": -5.5, "upper_mark_eV": -0.4}}, "shares_within_0.3_eV_of_the_valence_band_top_percent": {"O 2p": 97, "Sr 4d": 2, "the rest": 1}, "shares_within_0.3_eV_of_the_conduction_band_bottom_percent": {"Sr 4d": 69, "O 2p": 20, "the rest": 11}, "shares_of_the_highest_filled_state_percent": {"O 2p": 97, "Sr 4d": 2}, "shares_of_the_lowest_empty_state_percent": {"Sr 4d": 100}}, "ground_state": {"method": "r²SCAN", "program": "our DFT code", "energy_above_hull_meV_per_atom": 9, "magnetic_order": "none"}, "notes_on_the_results": {"notes": ["The remaining notes are on the crystal's structure and ground state.", "The crystal lies 9 meV per atom above another structure of this formula, one from OQMD in space group C2/c."]}, "run_times": {"this_property": ["Our DFT code, r²SCAN single point with density of states, 2 runs (3 atoms, 8×8×8 k-mesh, 18×18×18 k-mesh for the density of states): 5 to 9 s each on 4 vCPUs.", "Of these, the runs added for the analysis of the shells used 36 vCPU-seconds.", "Of these, the runs added for the analysis of the band edges used 20 vCPU-seconds."]}}